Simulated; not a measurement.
{"formula": "Ti2O", "space_group": "Cmcm", "property": "plasma frequency and Fermi velocity", "method": {"name": "r²SCAN", "program": "The DFT code and BoltzTraP2 26.3.1", "known_error": "In our tests on 28 metals, its plasma frequencies missed the measured ones by 13% in the median and were mostly too high, most of all in the magnets Fe and FeSn, at 1.7 and 2.6 times the measured."}, "notes": ["BoltzTraP2 interpolated the bands from 491 irreducible k-points. The sums over the Fermi surface are at 300 K, without spin–orbit coupling. The plasma frequency is Drude's, unscreened. All electrons are taken to have one mean free path λ, which isn't calculated. Correlations that make electrons heavier are left out."], "caution": "The crystal's structure or ground state is in some doubt; see the notes after the results.", "values": {"plasma_frequency_eV": 3.11, "rms_fermi_velocity_1e5_m_per_s": 3.63, "resistivity_times_mean_free_path_1e-16_ohm_m2": 19.9, "lowest_plasma_frequency_eV": 2.16, "highest_plasma_frequency_eV": 3.63, "resistivity_times_mean_free_path_along_best_axis_1e-16_ohm_m2": 16.1, "resistivity_times_mean_free_path_along_worst_axis_1e-16_ohm_m2": 35.3}, "structure": {"cell": {"a": 2.878, "b": 11.241, "c": 4.443}, "sites": [["Ti", "4c", 0, 0.0551, 0.25], ["Ti", "4c", 0, 0.3274, 0.25], ["O", "4c", 0, 0.6881, 0.25]], "relaxed_in": "r²SCAN", "starting_structure": "a calculated one from the Open Quantum Materials Database"}, "ground_state": {"method": "r²SCAN", "program": "dft", "energy_above_hull_meV_per_atom": 49, "magnetic_order": "none"}, "notes_on_the_results": {"notes": ["The plasma frequency is 3.63 eV along a, 3.33 along b and 2.16 along c, with a root mean square of 3.11. On their own k-mesh, these sums have 0.34 states per eV and atom at the Fermi level.", "The resistivity times λ is 16.1 × 10⁻¹⁶ Ω m² along a, 16.6 along b and 35.3 along c, with a harmonic mean of 19.9.", "The remaining notes are on the crystal's structure and ground state.", "The crystal lies 49 meV per atom above another structure of this formula, one built by analogy with a form of Ti₆O₂N, in space group Pnnm.", "Another structure of this formula, one from the Materials Project in space group P-3m1, lies 42 meV per atom below the crystal."]}, "run_times": {"this_property": ["r²SCAN single point with band energies, 2 runs (6 atoms, 756 k-points): 16 s (bands at 220 k-points) and 19 s (bands at 320 k-points) on 4 vCPUs (AMD EPYC).", "r²SCAN single point with band energies (6 atoms, 756 k-points, bands at 491 k-points): 8 s on 16 vCPUs (AMD EPYC).", "BoltzTraP2, band interpolation and Boltzmann transport, 2 runs (6 atoms, 4 bands): 6 s (220 irreducible k-points) and 7 s (491 irreducible k-points) on 4 vCPUs (AMD EPYC).", "Together these used 5.3 vCPU-minutes."]}}